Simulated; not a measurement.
{"formula": "Na3OsO4(OH)2", "space_group": "P2_1/m", "property": "band gap and magnetic moments under pressure", "method": {"name": "r²SCAN, from cells of slightly less and more volume with the shape and atoms relaxed, at 0 K", "program": "dft", "known_error": "In our tests of r²SCAN on nine mostly stiff crystals without moments, the gap's dE/d ln V was on average 1.0 eV from the measured one and its dE/dP 7 meV per GPa, though a soft crystal's error per GPa can be many times that, and those tests say nothing of a magnet's slopes."}, "notes": ["The slopes leave out spin–orbit coupling, which can change them.", "The remaining notes are on the crystal's structure and ground state.", "The magnetic orders were compared without spin–orbit coupling, which is strong on Os, and can change which is lowest.", "r²SCAN can choose the wrong magnetic order, or give one to a crystal that really has none."], "caution": "Some of these results are doubtful; see the notes after them.", "values": {"gap_slope_with_pressure_meV_per_GPa": -12.0, "gap_slope_with_log_volume_eV": 0.49, "least_direct_gap_slope_with_log_volume_eV": 0.48, "log_moment_slope_with_log_volume": 0.12, "hydrostatic_bulk_modulus_GPa": 40.4}, "structure": {"cell": {"a": 5.72, "b": 9.213, "c": 5.906, "beta": 118.01}, "sites": [["Na", "2e", 0.0179, 0.25, 0.4799], ["Na", "4f", 0.4542, 0.0726, 0.2492], ["Os", "2e", 0.7824, 0.25, 0.8789], ["O", "2e", 0.1322, 0.25, 0.0166], ["O", "2e", 0.4634, 0.25, 0.6077], ["O", "4f", 0.1776, 0.5821, 0.3541], ["O", "4f", 0.2572, 0.6085, 0.9283], ["H", "4f", 0.0149, 0.5288, 0.2505]], "relaxed_in": "r²SCAN", "starting_structure": "a measured one from the Crystallography Open Database"}, "ground_state": {"method": "r²SCAN", "program": "dft", "energy_above_hull_meV_per_atom": 0, "band_gap_eV": 0.92, "band_gap_with_spin_orbit_eV": 0.92, "magnetic_order": "antiferromagnetic"}, "notes_on_the_results": {"notes": ["With 2% less and more volume (steps of 0.02 in ln V), and the shape and atoms relaxed, in the same magnetic order, the pressure changes by +0.85 and −0.76 GPa, which is a bulk modulus of 40.4 GPa. Each 1% of volume changes a by 0.26%, b by 0.53% and c by 0.35%, and the angles too.", "The r²SCAN gap changes by −9 meV when squeezed and by +10 meV when stretched, so dE/d ln V is 0.49 eV and dE/dP is −12.0 meV per GPa.", "The least direct gap changes by −9 meV when squeezed and by +10 meV when stretched, so its dE/d ln V is 0.48 eV and its dE/dP is −11.8 meV per GPa.", "The integral of the spin density's size, which is 0.09 μB per atom, changes by −0.24% when squeezed and by +0.23% when stretched, so d ln m/d ln V is 0.12.", "A slope of under 1 eV in the volume is within the method's error, so even its sign is unsure.", "The remaining notes are on the crystal's structure and ground state.", "Without a U, the gap in r²SCAN of a compound with moments on an open d shell can be several times too narrow."]}, "run_times": {"this_property": ["r²SCAN relaxation in a fixed cell, 7 runs (48 atoms, 72 k-points, spin-polarised): from 59 s (5 steps) to 1.7 min (7 steps) on 16 vCPUs (AMD EPYC), summing to 9.1 min.", "r²SCAN single point with band energies, 3 runs (48 atoms, 72 k-points, bands at 32 k-points, spin-polarised): 38 to 80 s each on 16 vCPUs (AMD EPYC), summing to 2.7 min.", "Together these used 3.2 vCPU-hours."]}}